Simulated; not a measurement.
{"formula": "CaIr3P2", "space_group": "C2/m", "property": "Bader charges", "method": {"name": "r²SCAN, with Bader's analysis of the density", "program": "our DFT code", "known_error": "In our tests on over 100 crystals, our DFT code's and VASP's mean charges of an element differed by 0.01 e in the median, and by about 0.3 e at most, in perchlorates, where our DFT code's match a calculation with all the electrons."}, "notes": ["Sites are numbered by element in the order of the structure's list, and are given only where an element's atoms differ by 0.05 e or more.", "A Bader charge is not an oxidation state: in a salt it's usually smaller, and in an alloy it also counts how the atoms share the space.", "Our own script averages the atoms' charges, and gives any maximum of the density on a bond between two like atoms of a non-metal or metalloid to those atoms.", "Electrons between the atoms, as in an electride, count as an atom's unless the density has a maximum there.", "The values leave out spin–orbit coupling."], "structure": {"cell": {"a": 15.644, "b": 3.884, "c": 9.717, "beta": 107.16}, "sites": [["Ca", "2a", 0, 0, 0], ["Ca", "4i", 0.1563, 0, 0.6931], ["Ir", "2d", 0, 0.5, 0.5], ["Ir", "4i", 0.0355, 0, 0.314], ["Ir", "4i", 0.222, 0, 0.3988], ["Ir", "4i", 0.3221, 0, 0.049], ["Ir", "4i", 0.3674, 0, 0.7899], ["P", "4i", 0.2, 0, 0.138], ["P", "4i", 0.3635, 0, 0.5495], ["P", "4i", 0.4581, 0, 0.2206]], "relaxed_in": "r²SCAN", "starting_structure": "a calculated one from the Alexandria database"}, "values": {"mean_charges_e": {"Ca": 1.41, "Ir": -0.4, "P": -0.11}, "charges_of_unlike_sites_e": {"Ir1": -0.34, "Ir2": -0.38, "Ir3": -0.34, "Ir4": -0.45, "Ir5": -0.45, "P1": -0.14, "P2": -0.02, "P3": -0.16}, "mean_basin_volumes_Å3": {"Ca": 11.8, "Ir": 18.1, "P": 13.9}}, "ground_state": {"method": "r²SCAN", "program": "our DFT code", "energy_above_hull_meV_per_atom": 46, "magnetic_order": "none"}, "run_times": {"this_property": ["Our DFT code, r²SCAN single point with Bader charges (18 atoms, 375 k-points): 54 s on 16 vCPUs (Intel Xeon)."]}}